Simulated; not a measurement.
{"formula": "La3Cu2Zn", "space_group": "Cmmm", "property": "relaxed structure and formation energy", "method": {"name": "r²SCAN", "program": "dft", "known_error": "On alloys and other crystals with few anions or none in our tests, it missed measured formation enthalpies by 0.05 eV per atom and volumes by 1.5% on average. Its competing phases and elements may have used any of our builds. Put on one zero, their energies agreed within 0.13 meV per atom in nine of ten, but about one magnetic run in fifty ended in another state."}, "notes": ["A learned potential took the relaxation's first steps, and DFT finished it. No distortion of lower symmetry was looked for, except any that an order of spins or orbitals brings, so the crystal may be unstable against one.", "The hull is built from a list of measured and predicted phases of these elements, in the same method. Most of those were relaxed by a learned potential and then loosely by DFT, which in a few left the potential's cell as it was.", "In our tests the cohesive energies of 22 transition metals missed by 0.4 eV per atom on average, and a compound carries its elements' errors in proportion.", "The states at the Fermi level are averaged over about 0.1 eV.", "A label such as La1 counts that element's sites, in the structure's order.", "The formation energy is relative to double hcp La, fcc Cu and hcp Zn."], "structure": {"cell": {"a": 5.202, "b": 15.533, "c": 3.703}, "sites": [["La", "2a", 0, 0, 0], ["La", "4i", 0, 0.3273, 0], ["Cu", "4j", 0, 0.1582, 0.5], ["Zn", "2c", 0.5, 0, 0.5]], "relaxed_in": "r²SCAN", "before_relaxation": {"source": "a calculated one from the Alexandria database", "space_group": "Cmmm", "cell": {"a": 5.219, "b": 15.621, "c": 3.709}, "sites": [["La", "2a", 0, 0, 0], ["La", "4i", 0, 0.3278, 0], ["Cu", "4j", 0, 0.1587, 0.5], ["Zn", "2c", 0.5, 0, 0.5]]}}, "values": {"formation_energy_eV_per_atom": -0.181, "energy_above_hull_meV_per_atom": 38, "cohesive_energy_eV_per_atom": 3.69, "band_gap_eV": 0.0, "states_at_fermi_level_per_eV_per_atom": 0.77, "unenhanced_sommerfeld_coefficient_mJ_per_K2_per_mol_of_atoms": 1.81, "density_g_per_cm3": 6.76, "volume_Å3_per_atom": 24.93, "magnetic_order": "none", "dimensions_of_bonding": 3, "is_polar": false, "nearest_neighbours_Å": {"La–Cu": 3.08, "La–Zn": 3.19}, "neighbours": {"La1": "4 Cu at 3.08 Å, 4 Zn at 3.19 Å and 6 La (2 at 3.70 and 4 at 3.74 Å)", "La2": "6 Cu (4 at 3.20 and 2 at 3.21 Å), 2 Zn at 3.26 Å and 6 La (2 at 3.54, 2 at 3.70 and 2 at 3.74 Å)", "Cu": "8 La (2 at 3.08, 4 at 3.20 and 2 at 3.21 Å)", "Zn": "8 La (4 at 3.19 and 4 at 3.26 Å)"}, "shortest_distances_of_other_pairs_Å": {"Cu–Zn": 3.58, "Cu–Cu": 3.7, "Zn–Zn": 3.7}, "lowest_mixture_of_other_formulas": [{"formula": "LaCu2", "space_group": "P6/mmm", "share_of_atoms": 0.5, "formation_energy_eV_per_atom": -0.195, "structure_is_from": "the Materials Project"}, {"formula": "La2Zn", "space_group": "I4/mmm", "share_of_atoms": 0.5, "formation_energy_eV_per_atom": -0.242, "structure_is_by_analogy": true}], "energy_above_that_mixture_meV_per_atom": 38}, "notes_on_the_results": {"notes": ["Another structure of this formula, one from Alexandria in space group P4/mmm, lies 1 meV per atom above the crystal, which counts as a tie, and has nearly the same volume.", "No lower state came from starting with parallel or opposed spins."]}, "run_times": {"relaxation_and_ground_state": ["The learned potential PET-MAD, first guess at the structure, which DFT may not use (6 atoms): 10 s on 4 vCPUs (Intel Xeon).", "r²SCAN single point, 17 runs: from 6 s (6 atoms, 240 k-points, light settings) to 28 s (12 atoms, 120 k-points, spin-polarised, light settings) on 4 vCPUs (AMD EPYC), summing to 4.5 min.", "r²SCAN relaxation (6 atoms, 280 k-points, 5 steps): 16 s on 4 vCPUs (AMD EPYC).", "r²SCAN relaxation (6 atoms, 560 k-points, 4 steps): 6 s on 16 vCPUs (AMD EPYC).", "r²SCAN single point with band energies (6 atoms, 288 k-points, bands at 236 k-points): 5 s on 16 vCPUs (AMD EPYC).", "Together these used 23 vCPU-minutes."]}}